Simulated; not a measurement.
{"formula": "HfTi5In6", "space_group": "Immm", "property": "orbital make-up of the electronic states", "method": {"name": "r²SCAN, with Löwdin's projections of the states", "program": "our DFT code", "known_error": "In our tests on 61 crystals, our DFT code and VASP agreed within 0.05 eV on a centre and 1 point on a share nine times in ten, but another choice of orbitals often changes a share by 10 to 60% of itself, and typically moves a centre by 0.1 eV, or by 0.3 for an early metal's d and 0.7 for a metal's p."}, "notes": ["Our DFT code projects the states on free atoms' orbitals, made orthogonal by Löwdin's method, and our own script averages over energy, so counts and shares are approximate.", "A shell's centre is the mean energy of the middle 80% of its filled states, over all its element's atoms, and its marks are the means around their 10% and 90% points. Its count includes its share of the bonds, so a formally empty shell has one too.", "Energies are from the Fermi level, and states are counted down to −17 eV. A shell may have gaps between its marks, so its centre is a mean and needn't be a level. Weight in a distant band can pull a mark far out, and the centre too.", "Densities of states are of both spins, and are converged to about 5%, except beside narrow peaks and in dips. Those at the Fermi level are averaged over about 0.1 eV, so beside a steep edge they take in its tail.", "The rest of the states lies in shells that aren't named, such as most elements' outer s, or in no orbital, as between the atoms. Most metals' empty p shells aren't projected on, so their neighbours' counts and shares take in part of that weight.", "These states are calculated without spin–orbit coupling, which would split Hf 5d and In 5p.", "The remaining notes are on the crystal's structure and ground state.", "r²SCAN can give a metal moments that are too large, or that the real one lacks, and can choose the wrong order."], "caution": "The crystal's structure or ground state is in some doubt; see the notes after the results.", "values": {"filled_shells": {"Hf 5d": {"electrons_per_atom": 3.2, "centre_eV": -1.97, "lower_mark_eV": -5.5, "upper_mark_eV": -0.4}, "Ti 3d": {"electrons_per_atom": 2.9, "centre_eV": -1.47, "lower_mark_eV": -3.8, "upper_mark_eV": -0.4}, "In 5s": {"electrons_per_atom": 1.1, "centre_eV": -6.42, "lower_mark_eV": -9.1, "upper_mark_eV": -3.0}, "In 5p": {"electrons_per_atom": 2.4, "centre_eV": -3.26, "lower_mark_eV": -7.3, "upper_mark_eV": -1.1}}, "states_at_the_fermi_level_per_eV_per_atom": 0.43, "mean_states_per_eV_per_atom_in_ranges_from_the_fermi_level": {"−1.5 to 0 eV": 0.68, "−0.3 to 0 eV": 0.43, "0 to 0.3 eV": 0.53, "0 to 1.5 eV": 0.9}, "shares_at_the_fermi_level_percent": {"Ti 3d": 68, "In 5p": 15, "Hf 5d": 11, "In 5s": 1, "the rest": 5}, "states_at_the_fermi_level_per_eV_per_atom_of_its_element": {"Hf 5d": 0.57, "Ti 3d": 0.7, "In 5s": 0.009, "In 5p": 0.13}}, "structure": {"cell": {"a": 4.227, "b": 8.746, "c": 12.747}, "sites": [["Hf", "2a", 0, 0, 0], ["Ti", "2d", 0.5, 0, 0.5], ["Ti", "4i", 0, 0, 0.3326], ["Ti", "4j", 0.5, 0, 0.1692], ["In", "4h", 0, 0.2467, 0.5], ["In", "8l", 0, 0.2516, 0.1678]], "relaxed_in": "r²SCAN", "starting_structure": "a calculated one from the Alexandria database"}, "ground_state": {"method": "r²SCAN", "program": "our DFT code", "energy_above_hull_meV_per_atom": 1, "magnetic_order": "antiferromagnetic"}, "notes_on_the_results": {"notes": ["Within 1.5 eV of the Fermi level the density of states, per eV and atom and averaged over about 0.1 eV, is highest (1.49) at the upper end of that range. Within 1.5 eV of the Fermi level it is lowest (0.42) at −0.15 eV.", "The remaining notes are on the crystal's structure and ground state.", "In its magnetic order, a distortion strains the crystal by up to 0.6% and shifts atoms by up to 0.01 Å, which is averaged out in the structure that is given."]}, "run_times": {"this_property": ["Our DFT code, r²SCAN single point with density of states (24 atoms, 5×5×5 k-mesh, 9×9×9 k-mesh for the density of states, spin-polarised): 12 min on 16 vCPUs (AMD EPYC)."]}}